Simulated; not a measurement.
{"formula": "ZrCu3Ge2", "space_group": "C2/m", "property": "plasma frequency and Fermi velocity", "method": {"name": "r²SCAN", "program": "The DFT code and BoltzTraP2 26.3.1", "known_error": "In our tests on 28 metals, its plasma frequencies missed the measured ones by 13% in the median and were mostly too high, most of all in the magnets Fe and FeSn, at 1.7 and 2.6 times the measured."}, "notes": ["BoltzTraP2 interpolated the bands from 2576 irreducible k-points. The sums over the Fermi surface are at 300 K, without spin–orbit coupling. The plasma frequency is Drude's, unscreened. All electrons are taken to have one mean free path λ, which isn't calculated. Correlations that make electrons heavier are left out."], "values": {"plasma_frequency_eV": 3.75, "rms_fermi_velocity_1e5_m_per_s": 5.8, "resistivity_times_mean_free_path_1e-16_ohm_m2": 21.1, "lowest_plasma_frequency_eV": 3.36, "highest_plasma_frequency_eV": 4.16, "resistivity_times_mean_free_path_along_best_axis_1e-16_ohm_m2": 17.7, "resistivity_times_mean_free_path_along_worst_axis_1e-16_ohm_m2": 24.7}, "structure": {"cell": {"a": 14.483, "b": 3.853, "c": 7.151, "beta": 116.81}, "sites": [["Zr", "4i", 0.142, 0, 0.0614], ["Cu", "4i", 0.0472, 0, 0.3922], ["Cu", "4i", 0.3087, 0, 0.5326], ["Cu", "4i", 0.4009, 0, 0.3129], ["Ge", "4i", 0.2058, 0, 0.7278], ["Ge", "4i", 0.4787, 0, 0.8189]], "relaxed_in": "r²SCAN", "starting_structure": "a calculated one from the Alexandria database"}, "ground_state": {"method": "r²SCAN", "program": "dft", "energy_above_hull_meV_per_atom": 61, "magnetic_order": "none"}, "notes_on_the_results": {"notes": ["The plasma frequency is 4.16 eV at 3° from c, 3.68 along b and 3.36 at 3° from the normal to the bc plane, with a root mean square of 3.75. On their own k-mesh, these sums have 0.24 states per eV and atom at the Fermi level.", "The resistivity times λ is 17.7 × 10⁻¹⁶ Ω m² at 5° from c, 22.0 along b and 24.7 at 5° from the normal to the bc plane, with a harmonic mean of 21.1."]}, "run_times": {"this_property": ["r²SCAN single point with band energies, 9 runs (12 atoms, 240 k-points): from 13 s (bands at 320 k-points) to 39 s (bands at 858 k-points) on 16 vCPUs, summing to 3.7 min.", "BoltzTraP2, band interpolation and Boltzmann transport, 4 runs (12 atoms, 4 bands): from 3 s (121 irreducible k-points) to 36 s (2,576 irreducible k-points) on 4 vCPUs (AMD EPYC), summing to 50 s.", "Together these used 63 vCPU-minutes."]}}